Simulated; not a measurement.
{"formula": "NiPd2Cu3", "space_group": "P4/mmm", "property": "magnetic ground state among collinear orders", "method": {"name": "r²SCAN", "program": "dft", "known_error": "On metals of V to Ni other than oxides and halides in our tests, it told rightly whether a magnet has a net moment or is an antiferromagnet in 82 of 96, made strong magnets' net moments 14% too large on average, and gave moments to 13 of 22 that have no magnetic order. Its competing phases and elements may have used any of our builds. Put on one zero, their energies agreed within 0.13 meV per atom in nine of ten, but about one magnetic run in fifty ended in another state."}, "notes": ["The moments are spins alone, and a site's is that within a sphere whose radius is about 0.4 of its atom's shortest bond.", "A label such as Cu2 counts that element's sites, in the structure's order.", "Plain r²SCAN's moments in the antiferromagnetic metals that we tested were about right where the measured ones are large, but 1 to 2 μB too high where those are about 2 μB or less. Plain r²SCAN also gives moments, small or large, to many metals that have no magnetic order."], "caution": "Some of these results are doubtful; see the notes after them.", "values": {"magnetic_order": "antiferromagnetic", "kind_of_order_is_decided_in_this_method": false, "net_moment_μB_per_formula_unit": 0.0, "site_moments_μB": {"Ni": [0.59, -0.59], "Cu2": [0.05, -0.05]}, "list_of_orders": [{"order": "spins opposed in none of the Ni–Ni pairs at 2.93 Å and half at 8.74 Å", "energy_meV_per_magnetic_atom": -0.5}, {"order": "the ground state's order (spins opposed in none of the Ni–Ni pairs at 2.93 Å and all at 8.74 Å)", "energy_meV_per_magnetic_atom": -0.4}, {"order": "parallel spins", "energy_meV_per_magnetic_atom": 0}, {"order": "spins opposed in 1/4 of the Ni–Ni pairs at 2.93 Å and none at 8.74 Å", "energy_meV_per_magnetic_atom": 8.2}, {"order": "spins opposed in all of the Ni–Ni pairs at 2.93 Å and all at 8.74 Å", "energy_meV_per_magnetic_atom": 34}]}, "structure": {"cell": {"a": 2.923, "c": 8.776}, "sites": [["Ni", "1a", 0, 0, 0], ["Pd", "2g", 0, 0, 0.3233], ["Cu", "1d", 0.5, 0.5, 0.5], ["Cu", "2h", 0.5, 0.5, 0.1476]], "relaxed_in": "r²SCAN", "starting_structure": "a calculated one from the Alexandria database"}, "ground_state": {"method": "r²SCAN", "program": "dft", "energy_above_hull_meV_per_atom": 57}, "notes_on_the_results": {"notes": ["By their coarse meshes of k-points, the list's energies can be several meV off.", "The magnetic order is undecided, since the lowest states are too close to rank with confidence. One of them has a net moment of 0.6 μB per formula unit, and the values are for another. Spins are parallel out to 8.27 Å, and opposed in 1/3 of the Ni–Ni pairs at 8.77 Å and in half at 9.25 Å. The spins form alternating (001) layers, 8.8 Å apart.", "This is the lowest state found from ten collinear starts. The list's distances and energies, per Ni, are from rougher runs with fewer k-points, on the structure relaxed from parallel spins. With the two compared states relaxed and with the full k-points, this state lies 1.4 meV per Ni below parallel spins. The order that is lowest in the list ends 0.5 meV per Ni above this one. The list leaves out further states, from +24 up."]}}